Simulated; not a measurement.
{"what": "the W 4f, Zr 3d and O 1s XPS lines at a defect", "defect": "interstitial H", "place": "1.5 Å from the electrode's outer plane at interface 2", "stack": "orthorhombic Hf₀.₅Zr₀.₅O₂ between W(001) electrodes", "series": ["XPS lines: Interstitial H, in a stack of orthorhombic Hf₀.₅Zr₀.₅O₂ between W(001) electrodes, by its depth", "XPS lines: Interstitial H at the interface, for orthorhombic Hf₀.₅Zr₀.₅O₂ between electrodes, by the electrode"], "model": "The clean cell has 258 atoms and an area of 133 Å², with sides of 11.4 and 11.7 Å. It repeats the electrode and the oxide with no vacuum, so it's a shorted capacitor with two interfaces, whose outer planes of metal are 18.3 Å apart. The electrode is 6 atomic planes of bcc W(001). It's strained by +3.0% and −1.2% in the plane, to fit the oxide, which has r²SCAN's lattice. The oxide has its exact formula, with no further oxygen for the electrode. Its interior is polarised across the layers, from interface 2 towards interface 1, and its planes of Hf and Zr alternate. From interface 1 to 2, its planes of 10 cations have 10, 20, 20, 20, 20, 18 and 12 O atoms before, between and after them. At interface 2 the electrode has drawn O outwards, so that the oxide's outer layers there are rebuilt and have O vacancies of their own. The learned potential PET-MAD annealed its faces from 2200 K, with springs that kept the electrode whole and the layers from mixing. r²SCAN took the lowest of 3 such stacks, tried 14 local disturbances on it (none of the last round lowered it by over 0.06 eV), and relaxed its atoms and period. It is one model, and a real interface has many structures.", "method": "XPS binding energies by ΔSCF in VASP 6.6.1, with plane waves to 420 eV and PAW potentials, in the meta-GGA r²SCAN, the meta-GGA LAK and the GGA PBEsol, each self-consistent. A binding energy is the total energy with one core electron taken from one atom, less the ground state's, with the atoms held. The valence electrons relax about the hole. The hole is spherical and has no spin, and the other core electrons are frozen, so there are no multiplets, spin–orbit splittings, satellites or widths. The structures were relaxed beforehand in our DFT code's r²SCAN. The runs have the one k-point (¼, ¼, 0), 0.2 eV of Gaussian smearing and no spin. The electron goes to the Fermi level, so the cell stays neutral. The hole's periodic images are removed by this study's own model of a Gaussian charge between grounded plates, with the oxide's calculated optical permittivity. The metal's electrons screen the hole, partly on its own atom, whose gain is counted in the bands within about 1 eV of the Fermi level. Holes are made only in the metal and within about 5.5 Å of it, since in so small a cell a further one and its images can pull the oxide's conduction band down to the Fermi level. The defect has the lowest form that a search found near its site, from starts that were built by rule or proposed by learned potentials. It's named as it was built, and its bonds show what it became. Only a few of the added and near atoms have a hole. Most near ones were picked for a bond to an added atom or for the largest change of their potential in our DFT code, so they aren't typical. The Fermi level sets its charge. Its own images are removed by that model too, with the static permittivity and a charge that is fitted to the far atoms' levels. The PAW files are H, Hf_sv_GW, O, W_sv_GW and Zr_sv. Where mixing didn't settle, a run went on by direct minimisation, and any error from FEXCP is that first try's.", "known_errors": "Against measurements, this study's HSE06 values (r²SCAN's at metals) were off on average by 0.32 eV (28.4%) in 55 shifts of atoms at interfaces or defects (with the right sign in 50 of the 51 of 0.3 eV or more), 0.33 eV (12.1%) in 16 shifts between layers (with the right sign in 16 of the 16 of 0.3 eV or more) and 0.42 eV (42% of a typical shift of 1 eV) in 38 lines counted from another element's or from a metal's Fermi level. Our marks are 25% with nine right signs in ten for each of the first two groups, and 0.5 eV for the third. By those, the first misses. Without GeO₂'s values, whose miss led us to change Ge's PAW file, the first group was 0.29 eV (26.6%) off, and the first misses. 49 more measured values have no calculated one. A measured peak's assignment to a bonding is itself often inferred, and some were measured on another shell, as Ga's and Ge's 3d. Of the shifts in the first two groups, W's 3 were 0.08 eV (22%) off, too small; O's 12 were 0.50 eV (32.1%) off. As a test of the frozen core, HSE06's shifts between gas molecules were set against all-electron ΔSCF in PySCF: W 4f was, in one shift, 0.20 eV (5%) too large; Zr 3d was, in one shift, 0.09 eV (4%) too large; O 1s was, on average over 15 shifts, 0.02 eV (1%) off. The oxide's binding energies include this model's interface dipole, and are probably too high: against 18 measurements, such stacks' barriers for electrons in our DFT code's HSE06 were 0.8 eV off on average (25%) with oxidised interfaces and 1.3 eV (42%) with stoichiometric ones, mostly too low. In r²SCAN, in two stacks on Ru, a 4 × 4 mesh of k-points lowered the metal's line by 0.12 to 0.13 eV, which can be most of a metal atom's shift, and six of the oxide's by up to 0.06 eV (6% of a shift of 1 eV). In four stacks, twice the area moved eight of the oxide's lines by −0.07 to +0.12 eV. It raised most those whose hole draws part of an electron into the oxide, as happens where the barrier is low. ", "notes": ["No value is given where the hole and its periodic images pull an empty level of the oxide down to the Fermi level, and so draw electrons from the metal, which sudden photoemission need not do. That is so in r²SCAN, LAK and PBEsol for Zr128 in the clean stack, Zr122 in the clean stack and Zr126 in the clean stack.", "A hole within 3.5 Å of the metal can take much of an electron from it. Its value is then that of this well-screened state, which lies up to about 1 eV under the poorly screened one, may hold only part of the line's intensity, and doesn't count in a mean line. That is so in r²SCAN, LAK and PBEsol for Zr239 in the clean stack, Zr240 in the clean stack, Zr239 with the defect and Zr240 with the defect."], "conventions": "A shift is positive where the binding energy is higher, and counts from a layer's mean line in the clean stack: W 4f from that of the electrode and Zr 3d and O 1s from that of the orthorhombic Hf₀.₅Zr₀.₅O₂. A mean line is that of the layer's regular inner atoms, with their mean initial state and the mean screening of up to three of them. In the oxide they are those 3 to 5.5 Å from the metal, which screens them more than it would a thick film, and so unevenly that this zero is uncertain by a few tenths of an eV. A shift's initial-state part is that of the core's Kohn–Sham level in the ground state, and its final-state part is the rest, which comes from how the hole is screened. Each binding energy is calculated as a difference from the same line in a gas, and put on an absolute scale by the measured W 4f₇/₂ at 37.92 eV in W(CO)₆ (as given in Chen, Lawrence Berkeley Laboratory preprint LBL-11443, 1980) and O 1s at 539.9 eV in H₂O (as given in Huang, J. Chem. Theory Comput., 20, 7990, 2024). A shift uses no measured value. Bader charges are our DFT code's, in r²SCAN, without the hole. Atoms keep their numbers in the clean stack. A depth counts from the plane that divides two layers, which an interface's own atoms can lie on either side of. Added atoms follow the last. A change is an atom's binding energy with the defect, less its own in the clean stack. Places in Å count from the defect's centre, with z across the layers.", "mean_lines_of_the_clean_stack": [{"line": "W 4f", "layer": "electrode", "inner_atoms": 26, "of_which_a_hole_counts_in_the_mean": 1, "shift_eV": "the zero", "W 4f₇/₂ binding energy from the Fermi level, eV": {"r²SCAN": 30.96, "LAK": 31.01, "PBEsol": 31.04}, "standard_deviation_of_their_initial_state_shifts_in_PBEsol_eV": 0.03}, {"line": "Zr 3d", "layer": "orthorhombic Hf₀.₅Zr₀.₅O₂", "inner_atoms": 15, "of_which_a_hole_counts_in_the_mean": 0, "shift_eV": "the zero", "standard_deviation_of_their_initial_state_shifts_in_PBEsol_eV": 0.31}, {"line": "O 1s", "layer": "orthorhombic Hf₀.₅Zr₀.₅O₂", "inner_atoms": 38, "of_which_a_hole_counts_in_the_mean": 3, "shift_eV": "the zero", "O 1s binding energy from the Fermi level, eV": {"r²SCAN": 531.12, "LAK": 531.06, "PBEsol": 531.21}, "standard_deviation_of_their_initial_state_shifts_in_PBEsol_eV": 0.35, "part of the line that is screening by the other layers, in the continuum model, eV": -0.27}], "the_same_atoms_in_the_clean_stack": [{"atom": "W9", "place": "in the electrode's outer plane at interface 2", "bonds_angstrom": {"W24": 2.583, "W8": 2.695, "W20": 2.707, "W12": 2.815, "W25": 2.841, "W21": 2.949, "Zr239": 3.104, "W35": 3.158, "W10": 3.407, "W5": 3.443}, "bader_charge": -0.36, "W 4f shift, eV": {"r²SCAN": -0.29, "LAK": -0.28, "PBEsol": -0.27}, "parts_of_PBEsol's_shift_eV": {"initial_state": -0.11, "final_state": -0.16}, "W 4f₇/₂ binding energy from the Fermi level, eV": {"r²SCAN": 30.67, "LAK": 30.73, "PBEsol": 30.77}}, {"atom": "Zr239", "place": "3.0 Å into the orthorhombic Hf₀.₅Zr₀.₅O₂ from the electrode's outer plane at interface 2", "bonds_angstrom": {"O237": 2.034, "O228": 2.13, "O223": 2.145, "O252": 2.204, "O219": 2.335, "W9": 3.104}, "bader_charge": 2.28, "Zr 3d binding energy from the Fermi level, less that of gaseous ZrF₄ from the vacuum, eV": {"r²SCAN": -9.76, "LAK": -9.72, "PBEsol": -9.62}, "its_gain_of_electrons_with_the_hole_in_r²SCAN": 0.8}, {"atom": "Zr240", "place": "2.4 Å into the orthorhombic Hf₀.₅Zr₀.₅O₂ from the electrode's outer plane at interface 2", "bonds_angstrom": {"O249": 2.077, "O228": 2.106, "O229": 2.173, "O230": 2.206, "O254": 2.442, "O226": 2.75}, "bader_charge": 2.32, "Zr 3d binding energy from the Fermi level, less that of gaseous ZrF₄ from the vacuum, eV": {"r²SCAN": -9.99, "LAK": -9.94, "PBEsol": -9.83}, "its_gain_of_electrons_with_the_hole_in_r²SCAN": 0.69}, {"atom": "O223", "place": "4.1 Å into the orthorhombic Hf₀.₅Zr₀.₅O₂ from the electrode's outer plane at interface 2", "bonds_angstrom": {"Zr239": 2.145, "Hf212": 2.162, "Hf211": 2.295, "Zr244": 2.312}, "bader_charge": -1.38, "O 1s shift, eV": {"r²SCAN": -0.11, "LAK": -0.14, "PBEsol": -0.09}, "parts_of_PBEsol's_shift_eV": {"initial_state": -0.01, "final_state": -0.08}, "O 1s binding energy from the Fermi level, eV": {"r²SCAN": 531.01, "LAK": 530.92, "PBEsol": 531.12}, "its_gain_of_electrons_with_the_hole_in_r²SCAN": 0.0}], "with_the_defect": [{"place": "1.5 Å into the orthorhombic Hf₀.₅Zr₀.₅O₂ from the electrode's outer plane at interface 2", "new_bonds_angstrom": {"W9–H259": 1.81, "Zr239–H259": 2.11, "Zr240–H259": 2.31}, "atoms_with_a_hole": [{"atom": "W9", "which": "bonded to the added H", "place": "in the electrode's outer plane at interface 2", "bonds_angstrom": {"H259": 1.809, "W24": 2.642, "W20": 2.689, "W8": 2.692, "W25": 2.89, "W21": 2.924, "W12": 2.953, "W35": 3.168, "W5": 3.333}, "bader_charge": -0.02, "W 4f shift, eV": {"r²SCAN": -0.27, "LAK": -0.25, "PBEsol": -0.25}, "parts_of_PBEsol's_shift_eV": {"initial_state": -0.1, "final_state": -0.15}, "W 4f₇/₂ binding energy from the Fermi level, eV": {"r²SCAN": 30.69, "LAK": 30.76, "PBEsol": 30.78}, "change_eV": {"r²SCAN": 0.02, "LAK": 0.03, "PBEsol": 0.01}, "parts_of_PBEsol's_change_eV": {"initial_state": 0.01, "final_state": 0.0}}, {"atom": "Zr239", "which": "bonded to the added H", "place": "3.0 Å into the orthorhombic Hf₀.₅Zr₀.₅O₂ from the electrode's outer plane at interface 2", "bonds_angstrom": {"O237": 2.034, "H259": 2.108, "O223": 2.134, "O228": 2.152, "O252": 2.205, "O219": 2.331}, "bader_charge": 2.4, "Zr 3d binding energy from the Fermi level, less that of gaseous ZrF₄ from the vacuum, eV": {"r²SCAN": -9.64, "LAK": -9.59, "PBEsol": -9.5}, "its_gain_of_electrons_with_the_hole_in_r²SCAN": 0.92, "change_eV": {"r²SCAN": 0.13, "LAK": 0.13, "PBEsol": 0.12}, "parts_of_PBEsol's_change_eV": {"initial_state": 0.16, "final_state": -0.04}}, {"atom": "Zr240", "which": "bonded to the added H", "place": "2.5 Å into the orthorhombic Hf₀.₅Zr₀.₅O₂ from the electrode's outer plane at interface 2", "bonds_angstrom": {"O249": 2.067, "O228": 2.124, "O229": 2.153, "O230": 2.187, "H259": 2.314, "O254": 2.527, "O226": 2.532}, "bader_charge": 2.39, "Zr 3d binding energy from the Fermi level, less that of gaseous ZrF₄ from the vacuum, eV": {"r²SCAN": -9.75, "LAK": -9.69, "PBEsol": -9.62}, "its_gain_of_electrons_with_the_hole_in_r²SCAN": 0.6, "change_eV": {"r²SCAN": 0.24, "LAK": 0.25, "PBEsol": 0.21}, "parts_of_PBEsol's_change_eV": {"initial_state": 0.12, "final_state": 0.09}}, {"atom": "O223", "which": "3.5 Å from the defect's centre", "place": "4.1 Å into the orthorhombic Hf₀.₅Zr₀.₅O₂ from the electrode's outer plane at interface 2", "bonds_angstrom": {"Zr239": 2.134, "Hf212": 2.17, "Hf211": 2.301, "Zr244": 2.308}, "bader_charge": -1.38, "O 1s shift, eV": {"r²SCAN": -0.09, "LAK": -0.11, "PBEsol": -0.06}, "parts_of_PBEsol's_shift_eV": {"initial_state": 0.03, "final_state": -0.09}, "O 1s binding energy from the Fermi level, eV": {"r²SCAN": 531.03, "LAK": 530.95, "PBEsol": 531.15}, "its_gain_of_electrons_with_the_hole_in_r²SCAN": 0.0, "change_eV": {"r²SCAN": 0.02, "LAK": 0.03, "PBEsol": 0.03}, "parts_of_PBEsol's_change_eV": {"initial_state": 0.04, "final_state": -0.01}}], "near_atoms_angstrom": {"H259": [0.0, 0.0, 0.0], "W9": [0.81, -0.66, 1.48], "Zr239": [0.22, -1.51, -1.45], "Zr240": [-0.09, 2.1, -0.97], "O228": [0.24, 0.47, -2.29], "O249": [-1.98, 1.42, -0.48], "O254": [2.3, 1.52, -0.4], "W10": [-1.89, 1.34, 1.56], "O252": [-1.33, -2.73, -0.46], "O237": [-1.51, -1.41, -2.51], "W12": [-1.13, -2.88, 1.46], "W21": [0.22, 1.73, 3.05], "O223": [2.01, -1.3, -2.6], "W5": [2.26, 2.34, 1.42], "W25": [-1.61, -0.91, 3.04], "Zr244": [3.56, -0.41, -1.14], "W8": [3.13, -2.02, 1.5]}, "PBEsol's initial-state changes of the near atoms' lines, with no hole, eV": {"W9 4f": 0.01, "Zr239 3d": 0.16, "Zr240 3d": 0.12, "O228 1s": -0.02, "O249 1s": -0.05, "O254 1s": -0.02, "W10 4f": 0.07, "O252 1s": -0.02, "O237 1s": 0.02, "W12 4f": -0.03, "W21 4f": -0.03, "O223 1s": 0.04, "W5 4f": 0.04, "W25 4f": 0.01, "Zr244 3d": 0.01, "W8 4f": 0.02}}], "agreement_of_the_functionals_on_the_changes": {"margin": 0.1, "all methods": {"on_each_atom's_sign": {"agree": 2, "disagree": 0, "too_close_to_tell": 2}, "on_each_pair's_order": {"agree": 2, "disagree": 0, "too_close_to_tell": 4}}, "LAK against r²SCAN": {"on_each_atom's_sign": {"agree": 2, "disagree": 0, "too_close_to_tell": 2}, "on_each_pair's_order": {"agree": 3, "disagree": 0, "too_close_to_tell": 3}, "mean_difference": 0.0075, "mean_absolute_difference_as_percent_of_the_mean_size": 7.3, "mean_absolute_difference_in_changes_between_atoms_as_percent_of_their_mean_size": 3.9}, "PBEsol against r²SCAN": {"on_each_atom's_sign": {"agree": 2, "disagree": 0, "too_close_to_tell": 2}, "on_each_pair's_order": {"agree": 3, "disagree": 0, "too_close_to_tell": 3}, "mean_difference": -0.01, "mean_absolute_difference_as_percent_of_the_mean_size": 14.6, "mean_absolute_difference_in_changes_between_atoms_as_percent_of_their_mean_size": 15.6}}, "median minutes for one hole on 32 CPUs, with each functional starting from the last one's orbitals": {"PBEsol": 18.4, "r²SCAN": 13.0, "LAK": 14.7}, "run_times": ["single points of the ground state in VASP, in PBEsol, then r²SCAN, then LAK, 2 runs (258 to 259 atoms): 1,682 to 3,498 s each on 32 vCPUs (AMD EPYC, Intel Xeon).", "single points with a core hole in VASP, in PBEsol, then r²SCAN, then LAK, 15 runs (258 to 259 atoms): 1,765 to 5,811 s each on 32 vCPUs (AMD EPYC, Intel Xeon)."]}